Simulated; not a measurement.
{"step": "Mo((CH3)3CN)2Cl2* + O* → Mo(CH3C(CH2)(CH3)N)((CH3)3CN)Cl2* + OH*", "covered_by": "O*, 16 in the cell, or 9.1 a nm²", "face": "Mo(110)", "about": "Part of a network of reactions for the thermal atomic layer deposition of Mo on itself. The slab was cut from the crystal at rev-vdW-DF2's lattice (a = 3.149 Å), and is 6.7 Å thick, with its lowest 50% of atoms held. In rev-vdW-DF2's tests of this slab with Cl, CO and an adatom, a finer k-mesh than the energies' moved an energy of adsorption by up to 0.03 eV (1.5%), a wider cell (where the site was the same) by 0.02 eV (0.8%), and more held layers by 0.02 eV (0.9%), where the percentages are of those energies' mean size. ", "method": "Plane-wave PAW DFT in our DFT code. rev-vdW-DF2 made the structures and vibrations, from starts that learned potentials proposed, and r²SCAN+rVV10, optB88-vdW and RPBE are single points on those structures. optB88-vdW is close kin to rev-vdW-DF2, so their agreement shows little. RPBE has no dispersion, so it binds large fragments too weakly, to the slab and to each other. A star marks what is adsorbed. Energies are electronic, with no zero-point energy unless they say so. PET-MAD ran with D3 dispersion. The slab is Mo100, with its lowest 50 atoms held, in a cell of 1.75 nm² by 25 Å, with a dipole correction. Its k-mesh is 2×2 shifted for structures and 3×3 for energies, which are extrapolated from a Gaussian smearing of 0.2 eV. Each energy had a search for lower electronic states. rev-vdW-DF2's also tested for a magnet, and the other methods have spin only where it found one. In a bond or a structure the slab's atoms are marked (s) and the layer's (l), and z is from the slab's highest atom under the layer alone. Atoms count as bonded within 1.22 times the sum of their covalent radii plus 0.1 Å, and hollows of different stacking aren't told apart. Wavenumbers are with the slab held still, so by the reduced mass the stretch of a bond to one of its atoms is too low, by up to about half where that atom is much the lighter. The layer is held still too, so the stretch of a heavy atom's bond to one of its light atoms can be several times too low. The layer's copies are spectators, and whatever the equation names is added to them. Every structure has that same count, which stay whole on the slab but are arranged anew, and its energy is taken against the layer alone, as its own search arranged it, which needn't be the lowest way. What is added can squeeze the spectators into the rest of a small cell, which can cost more than on a wide face at this coverage. Only a metal atom that is added, bare or in a complex, may bond to spectators, and not if one of its ligands is their like. Any other bond to one counts as another species, and so as another step. Whether such a layer would form, or last at a process's temperature, isn't tested here. Each reactant and product is at its lowest found, in a cell of its own with the whole layer. But Mo((CH3)3CN)2Cl2* was sought by landing the free molecule, so a lower form may lie behind a barrier. A path may pass through such a form, and the values still count from the given one.", "the_layer_alone_in_rev-vdW-DF2": {"copies_by_their_bonds": {"O to 3 Mo": 15, "O to 4 Mo": 1}}, "search": "The learned potential PET-MAD began 18 scans and 40 guesses with the bonds half made, tried tops in 64 further arrangements of the spectators, and refined the lowest. Another search began from a low pose of Mo((CH3)3CN)2Cl2* that DFT had relaxed. DFT tried only the lowest few paths, and a lower one may exist. Moves between sites, of the spectators too, are taken to be faster than the step.", "known_errors": ["Against 15 barriers of small molecules on Ru, Rh, Ir and NiAl, derived from measurements (three are those of functionals that match molecular beams, one of them RPBE), the mean absolute error was 0.41 eV (46% of the mean size) in rev-vdW-DF2, 0.50 (55%) in r²SCAN+rVV10, 0.35 (39%) in optB88-vdW and 0.16 (18%) in RPBE. On average rev-vdW-DF2 put the 7 from the gas 0.56 eV (77%) too low, the 5 splittings on the surface 0.29 eV (31%) too low and the 3 recombinations 0.28 eV (22%) too high. In rev-vdW-DF2, 29 differences between them of over 0.2 eV (0.87 on average) were 58% off, and 86% had the right sign. So rev-vdW-DF2 missed our pass mark (0.2 eV and 25%, with differences under 50% off and 85% right in sign). RPBE met it. Trends between faces are barely tested. No measured case had a halogen, a precursor or a large ligand, or was on Mo or a silicide.", "In all 26 whole reactions that were checked against tabulated enthalpies (of metal halides, carbonyls and RuO₄), all four methods put the way from the gaseous precursor to the film too far uphill, by a mean 1.6 to 1.9 eV a molecule (47% to 57% of the mean size). Their spread doesn't show this error, and how it's shared among the steps is unknown.", "That check is of clean faces. Among spectators only two values were checked, water's binding among O on Ru and CO's barrier to burning among O on Rh (with 0.44 of a layer, against the measured 0.5), and the mean absolute error was 0.18 eV (20% of the mean size) in rev-vdW-DF2, 0.33 (37%) in r²SCAN+rVV10, 0.18 (21%) in optB88-vdW and 0.27 (30%) in RPBE. These are too few for a pass.", "A lower arrangement may exist. A fragment that is no step's reactant has seldom had such a start.", "Of 161 random states and tops on covered faces, a search twice as long from another seed found one lower by over 0.1 eV for 29 (18%), by 1.12 eV at most, and only a higher one for 25. It found one for 1 of the 2 that had none.", "In 14 random cases with no spin in the narrower cells, VASP's r²SCAN+rVV10 gave the saddles' heights over their two ends within 0.008 eV of this program's on average (1.0% of their mean size), and 0.04 eV at worst."], "outcome": "The top is a saddle that was converged on DFT's forces, with a negative curvature along its mode. DFT relaxations from its two sides gave the structures before and after it. Those could stop at 0.05 eV/Å, so either may be a shelf and no true minimum.", "top_above_the_reactants_eV": {"covered": {"rev-vdW-DF2": 1.68, "r²SCAN+rVV10": 1.69, "optB88-vdW": 1.81, "RPBE": 2.12, "range": "0.44 eV, 24% of their mean size (0.13 eV without RPBE)"}, "clean": {"rev-vdW-DF2": 1.31, "r²SCAN+rVV10": 1.27, "optB88-vdW": 1.5, "RPBE": 1.94}}, "rise_of_the_top_from_the_clean_face_eV": {"rev-vdW-DF2": 2.28, "r²SCAN+rVV10": 2.35, "optB88-vdW": 2.28, "RPBE": 2.62, "range": "0.34 eV, 14% of their mean size (0.07 eV without RPBE)", "signs": "agree"}, "rates": {"about": "By transition-state theory, at kT/h over the highest in free energy of the top and the two sides, with no tunnelling, diffusion or count of equivalent paths. Where two fragments meet, a constant is per site, and is to be multiplied by both coverages. The adsorbate's atoms vibrate harmonically on a rigid slab, with imaginary modes and those under 50 cm⁻¹ raised to that, which understates the entropy of what is loosely bound. They leave out the layer's own vibrations and the entropy of its arrangements. The products apart have no energy here, so no rise to them is counted.", "°C": [200, 300, 400], "forward": {"rev-vdW-DF2_zero_point_change_to_the_top_eV": -0.13, "rev-vdW-DF2_prefactor_over_the_top_at_300_°C_per_s": "3.7e+11", "log10_rate_constant_per_s": {"rev-vdW-DF2": [-4.9, -2.1, 0.0], "r²SCAN+rVV10": [-5.1, -2.2, -0.1], "optB88-vdW": [-6.4, -3.2, -1.0], "RPBE": [-9.7, -6.0, -3.4], "range": [4.8, 3.9, 3.4], "range_without_RPBE": [1.5, 1.1, 1.0]}}}, "in_rev-vdW-DF2": {"apart": {"Mo((CH3)3CN)2Cl2*": "Mo to 3 Mo; N to 1 Mo (×2); Cl to 3 Mo (×2)", "O*": "O to 3 Mo"}, "along_the_path": {"before": {"eV_against_the_top_on_the_structures_mesh": -1.14, "parting_C2–H4_Å": 1.1, "forming_H4–O32_Å": 2.15, "bonded": "Mo to 4 Mo; N to 1 Mo; N to 2 Mo; Cl to 2 Mo (×2); O to 3 Mo"}, "top": {"eV_against_the_top_on_the_structures_mesh": 0.0, "parting_C2–H4_Å": 1.48, "forming_H4–O32_Å": 1.18, "bonded": "Mo to 4 Mo; C to 1 Mo; H to 1 Mo; N to 1 Mo; N to 2 Mo; Cl to 2 Mo (×2); O to 3 Mo"}, "after": {"eV_against_the_top_on_the_structures_mesh": -0.76, "parting_C2–H4_Å": 3.05, "forming_H4–O32_Å": 0.98, "bonded": "Mo to 4 Mo; C to 2 Mo; N to 1 Mo; N to 2 Mo; Cl to 2 Mo (×2); O to 3 Mo"}}, "at_the_top": {"bonds_to_the_slab_Å": {"Mo1–Mo(s)": [2.61, 2.67, 2.72, 3.23], "C2–Mo(s)": [2.46], "H4–Mo(s)": [2.02], "N15–Mo(s)": [1.99], "N29–Mo(s)": [2.09, 2.38], "Cl30–Mo(s)": [2.56, 2.58], "Cl31–Mo(s)": [2.53, 2.89], "O32–Mo(s)": [2.04, 2.12, 2.18]}, "own_bonds_Å": {"C2–C6": 1.55, "C6–C7": 1.54, "C6–C11": 1.54, "Mo1–N15": 1.95, "C6–N15": 1.47, "C16–C20": 1.55, "C20–C21": 1.52, "C20–C25": 1.53, "Mo1–N29": 1.98, "C20–N29": 1.52, "Mo1–Cl30": 2.54, "Mo1–Cl31": 2.56, "H4–O32": 1.18}, "bader_charge_e": -2.25, "bader_charges_e": {"Mo1": 1.16, "C2": -0.41, "C6": 0.36, "C7": 0.01, "C11": 0.02, "N15": -1.11, "C16": -0.03, "C20": 0.31, "C21": 0.01, "C25": 0.01, "N29": -1.13, "Cl30": -0.53, "Cl31": -0.56, "O32": -1.06}, "work_function_eV": {"the_layer_alone": 5.62, "with_it": 4.8}, "wavenumbers_cm-1": "1186i 68 74 93 98 111 124 133 147 161 176 189 197 200 213 218 228 233 241 251 256 269 276 286 292 302 307 379 387 393 398 406 436 471 482 512 521 583 610 619 675 753 806 836 889 897 899 913 925 959 973 993 996 996 1036 1118 1136 1159 1181 1188 1196 1204 1317 1330 1346 1346 1368 1375 1415 1420 1422 1427 1430 1440 1443 1447 1455 1458 1605 2831 2833 2909 2930 2940 2952 2956 2978 2999 3003 3015 3023 3026 3030 3031 3048 3063", "to_the_nearest_spectators_Å": ["H26–O(l) 2.12", "H3–O(l) 2.26", "H13–O(l) 2.28"], "structure_Å": "Mo1 0.00 0.00 1.91; C2 -2.80 -3.32 2.14; H3 -3.62 -2.61 1.93; H4 -2.67 -4.74 1.74; H5 -3.30 -3.95 2.91; C6 -1.65 -2.55 2.83; C7 -2.29 -1.65 3.91; H8 -2.79 -2.27 4.67; H9 -1.52 -1.05 4.43; H10 -3.03 -0.97 3.48; C11 -0.66 -3.51 3.50; H12 0.13 -2.95 4.02; H13 -0.19 -4.19 2.78; H14 -1.19 -4.12 4.25; N15 -0.94 -1.71 1.86; C16 1.58 0.02 4.26; H17 1.33 1.08 4.26; H18 1.97 -0.23 5.26; H19 0.66 -0.60 4.16; C20 2.63 -0.37 3.18; C21 3.79 0.62 3.23; H22 4.61 0.28 2.58; H23 3.49 1.63 2.93; H24 4.20 0.67 4.25; C25 3.12 -1.78 3.51; H26 3.91 -2.10 2.82; H27 3.54 -1.78 4.52; H28 2.31 -2.52 3.46; N29 1.94 -0.35 1.83; Cl30 0.85 2.38 2.12; Cl31 -2.16 1.35 2.09; O32 -2.62 -5.79 1.20; Mo(s) -0.57 -1.58 -0.09; Mo(s) -1.26 1.06 -0.26; Mo(s) 2.23 -1.43 0.07; Mo(s) 1.51 1.11 0.00; Mo(s) -2.30 -4.11 -0.14; Mo(s) 0.62 3.66 -0.11; Mo(s) -3.97 0.99 -0.13; Mo(s) -4.04 -6.64 -0.12; Mo(s) -1.32 -6.68 -0.09; O(l) 4.57 -3.07 1.04; O(l) -4.38 -0.69 1.00; O(l) 0.08 -5.69 1.08"}}, "notes": ["Some of the clean face's values are from a cell of another width."], "doubts": ["Some of these results are doubtful; see the notes after them."], "notes_on_the_results": {"doubts": ["In rev-vdW-DF2 1 of 5 starts of Mo((CH3)3CN)2Cl2* didn't stay as they were. The lowest of those became Mo((CH3)3CN)2Cl* + Cl*, 0.02 eV below the given state, which may be short-lived.", "On PET-MAD 8 of 56 starts of Mo((CH3)3CN)2Cl2* broke up, so it may split where it reaches the slab, as most of those starts put it in a ready hole in the layer. Its state is only the lowest that stayed whole.", "In rev-vdW-DF2 1 of 5 starts of Mo((CH3)3CN)2Cl2* on the clean face didn't stay as they were. The lowest of those became Mo((CH3)3CN)2Cl* + Cl*, 0.01 eV below the given state, which may be short-lived.", "On PET-MAD 58 of 112 starts of Mo((CH3)3CN)2Cl2* on the clean face broke up, so it may split as it lands. Its state is only the lowest that stayed whole."]}, "run_times": ["a search for a fragment's layers with the learned potential PET-MAD (137 atoms): 3,365 s on 16 vCPUs (AMD EPYC).", "anneals by molecular dynamics, and relaxations with a learned potential, and not DFT (116 atoms): 121 s on one shared H100.", "relaxations with a learned potential, and not DFT (116 atoms): 2 s on one shared H100.", "rev-vdW-DF2 relaxation of a slab in our DFT code, 4 runs (116 atoms): 97 to 156 s each on 16 vCPUs (AMD EPYC).", "rev-vdW-DF2 single point on a slab in our DFT code, with a search for lower electronic states, 3 runs (116 atoms): 46 to 705 s each on 16 vCPUs (AMD EPYC).", "a search for a fragment's poses with the learned potential PET-MAD (131 atoms): 2,173 s on 16 vCPUs (AMD EPYC).", "a search for a step's saddles with the learned potential PET-MAD, 3 runs (132 to 148 atoms): 1,370 to 1,721 s each on 16 vCPUs (AMD EPYC, Intel Xeon).", "a search for a fragment's poses among spectators with the learned potential PET-MAD (147 atoms): 2,333 s on 16 vCPUs (Intel Xeon).", "rev-vdW-DF2 search for a saddle and its ends in our DFT code, with the learned potential PET-MAD choosing the steps, 2 runs (148 atoms): 3,259 to 8,214 s each on 16 vCPUs (Intel Xeon).", "r²SCAN+rVV10 single point on a slab in our DFT code, with a search for lower electronic states, 2 runs (116 to 148 atoms): 399 to 620 s each on 16 vCPUs (AMD EPYC, Intel Xeon).", "optB88-vdW single point on a slab in our DFT code, with a search for lower electronic states, 2 runs (116 to 148 atoms): 96 to 164 s each on 16 vCPUs (AMD EPYC).", "RPBE single point on a slab in our DFT code, with a search for lower electronic states, 2 runs (116 to 148 atoms): 96 to 113 s each on 16 vCPUs (AMD EPYC).", "a run of our DFT code that needed more memory (148 atoms): 491 s on 16 vCPUs (AMD EPYC).", "rev-vdW-DF2 single point on a slab in our DFT code, with a search for lower electronic states (148 atoms): 359 s on 32 vCPUs (AMD EPYC).", "rev-vdW-DF2 force constants of an adsorbate by finite differences in our DFT code, 6 runs (148 atoms): 1,197 to 4,082 s each on 16 vCPUs (AMD EPYC, Intel Xeon)."]}